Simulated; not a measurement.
{"formula": "AuZnSn2", "space_group": "R3m", "property": "Bader charges", "method": {"name": "r²SCAN, with Bader's analysis of the density", "program": "our DFT code", "known_error": "In our tests on over 100 crystals, our DFT code's and VASP's mean charges of an element differed by 0.01 e in the median, and by about 0.3 e at most, in perchlorates, where our DFT code's match a calculation with all the electrons."}, "notes": ["Sites are numbered by element in the order of the structure's list, and are given only where an element's atoms differ by 0.05 e or more.", "A Bader charge is not an oxidation state: in a salt it's usually smaller, and in an alloy it also counts how the atoms share the space.", "Our own script averages the atoms' charges, and gives any maximum of the density on a bond between two like atoms of a non-metal or metalloid to those atoms.", "Electrons between the atoms, as in an electride, count as an atom's unless the density has a maximum there.", "The values leave out spin–orbit coupling.", "The remaining notes are on the crystal's structure and ground state.", "r²SCAN puts grey tin, the reference for Sn, about 0.1 eV per atom too far below white tin, the metal (against the real difference in Mehl et al., arXiv:2010.07168). So a metal's formation energy can be about 0.1 eV too high for each Sn atom, as our fit to measured intermetallics also finds, with a wide scatter. That changes its energy above the hull only where elemental Sn is a competing phase."], "structure": {"cell": {"a": 4.23, "c": 17.775}, "sites": [["Au", "3a", 0, 0, 0], ["Zn", "3a", 0, 0, 0.2849], ["Sn", "3a", 0, 0, 0.5408], ["Sn", "3a", 0, 0, 0.7474]], "relaxed_in": "r²SCAN", "starting_structure": "a calculated one from the Alexandria database"}, "values": {"mean_charges_e": {"Au": -0.9, "Zn": 0.22, "Sn": 0.34}, "charges_of_unlike_sites_e": {"Sn1": 0.21, "Sn2": 0.47}, "mean_basin_volumes_Å3": {"Au": 24.5, "Zn": 15.0, "Sn": 26.1}}, "ground_state": {"method": "r²SCAN", "program": "our DFT code", "energy_above_hull_meV_per_atom": 144, "magnetic_order": "none"}, "notes_on_the_results": {"notes": ["The remaining notes are on the crystal's structure and ground state.", "The crystal's relaxation began in space group Cm with 4 atoms in the primitive cell, and ended within 0.03 Å of the higher symmetry of space group R3m."]}, "run_times": {"this_property": ["Our DFT code, r²SCAN single point with Bader charges (4 atoms, 2,304 k-points): 31 s on 16 vCPUs (Intel Xeon)."]}}